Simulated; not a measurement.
{"formula": "Na3SbO3", "space_group": "I-43m", "property": "point defect", "of": {"defect": "Na on Sb's site"}, "method": {"name": "HSE06 supercell at one k-point, with the atoms held where r²SCAN left them after a search in PBEsol, and corrected for its size", "program": "VASP 6.6.1, with our DFT code for the band gap and the permittivities, and pydefect 0.10.1 for the correction"}, "notes": ["Each charge's spin was chosen at a k-point that splits degenerate levels, and in PBEsol unless another came close there, so a higher one may be the true one. Only the nearest neighbours are listed, so longer bonds may be left out.", "The remaining notes are on the crystal's structure and ground state.", "The gap in r²SCAN is typically 20 to 30% too narrow, by our tests."], "caution": "Some of these results are doubtful; see the notes after them.", "structure": {"cell": {"a": 9.465}, "sites": [["Na", "24g", 0.1216, 0.1216, 0.3972], ["Sb", "8c", 0.3547, 0.3547, 0.3547], ["O", "24g", 0.1304, 0.1304, 0.6486]], "relaxed_in": "r²SCAN", "starting_structure": "a calculated one from the Materials Project"}, "values": {"host_band_gap_eV": 4.08, "stable_charges": null, "transition_levels": [{"charges": "+1/0", "above_valence_band_eV": null, "below_conduction_band_eV": null}, {"charges": "0/-1", "above_valence_band_eV": 1.55, "below_conduction_band_eV": 2.53}, {"charges": "-1/-2", "above_valence_band_eV": 2.0, "below_conduction_band_eV": 2.09}]}, "ground_state": {"method": "r²SCAN", "program": "our DFT code", "energy_above_hull_meV_per_atom": 0, "magnetic_order": "none"}, "notes_on_the_results": {"notes": ["Charges from +2 to −2 were calculated, in a supercell of 56 atoms whose images lie 9.5 Å apart. There, at one mean-value k-point, away from Γ, VASP relaxed 17 defect structures with PBEsol, and then, with r²SCAN, the best at each charge that the defect held. A relaxation stops, often at its first step in the second functional, once it is predicted to gain under 4 meV more in the first or 8 meV in the second, and that gain is counted. One that runs out of steps may have up to 50 meV left. The size correction (after Kumagai and Oba) uses a static permittivity of 6.5.", "VASP then ran HSE06 on four of the defect's structures and on the perfect cell, with the atoms held. Those are the states that were stable in r²SCAN or might become so, and the hybrid hasn't tested any other charge. The valence-band top is the perfect cell's highest level, moved by r²SCAN's step from its k-point to the true top, and the gap of 4.1 eV is HSE06's by our DFT code. These values leave out spin–orbit coupling, which narrows the ground state's gap by 0.05 eV.", "The study in r²SCAN has these doubts. At a charge of +1, but for the move of the valence-band top to HSE06's, holes are bound hardly more deeply than in the perfect crystal, if at all, and may lie on the host. So that charge isn't counted. Whether a charge more positive than 0 is stable isn't known, since that turns on an energy that this method can't give. The hybrid ran only on its structures, so a level beside a charge of +1 isn't settled here either.", "As the Fermi level rises through the gap, the defect's charge seems to go from +1 to 0, then −1, then −2. (+1/0) isn't settled, and came out 0.72 eV above the valence-band top and 3.37 eV below the conduction-band bottom. (0/−1) lies 1.55 eV above the valence-band top and 2.53 eV below the conduction-band bottom. (−1/−2) lies 2.00 eV above the valence-band top and 2.09 eV below the conduction-band bottom.", "Counting from the valence-band top, the study from r²SCAN's energies, in the same gap, has (+1/0) at 0.51 eV; (0/−1) at 1.30 eV; (−1/−2) at 2.19 eV. Not all of that study's levels are settled.", "At a charge of −2, it has 3 O at 2.22 Å, where Sb had 3 O at 1.96 Å. At a charge of −1, with one unpaired electron and 94% of the atoms' spin on three O, it has 3 O at 2.22 Å, where Sb had 3 O at 1.96 Å. At a charge of 0, with two unpaired electrons and 96% of the atoms' spin on three O, it has 3 O at 2.27 Å, where Sb had 3 O at 1.96 Å, and lies 0.5 Å off the site. At a charge of +1, with one unpaired electron and 97% of the atoms' spin on three O, it has 3 O at 2.20 Å, where Sb had 3 O at 1.96 Å, and lies 0.8 Å off the site, and 2 O atoms have moved 0.8 Å towards the defect's site, and two O have formed a bond of 1.44 Å.", "HSE06 often makes so wide a gap too narrow, by a few tenths of an eV or, in the widest, by over 2 eV, so levels may lie further from one edge or both than is given, and one just inside the true gap may be missed."], "on_the_method": {"known_error": "This sort of defect wasn't checked systematically, but donors' levels deeper than 0.1 eV were 0.3 eV from measured ones on average, and anion vacancies' 0.5 eV."}}, "run_times": {"this_property": ["Our DFT code, HSE06 single point with band energies (28 atoms, 3×3×3 k-mesh, bands at 2 k-points): 69 s on 16 vCPUs (AMD EPYC).", "Our DFT code, r²SCAN single point with band energies (28 atoms, 4×4×4 k-mesh, bands at 4 k-points): 17 s on 4 vCPUs (AMD EPYC).", "Our DFT code, r²SCAN DFPT Γ-point phonons, permittivity and Born charges with their ground state (28 atoms, 3×3×3 k-mesh, further k-points of its own for the field's response): 50 s on 16 vCPUs (AMD EPYC).", "pydefect, finite-size charge corrections, 19 runs: 2 to 3 s each on 4 vCPUs, summing to 44 s.", "Its runs, timed or not, include those on the perfect crystal, and the semilocal search for the defect's structures."]}}